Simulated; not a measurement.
{"step": "Al(CH3CH(CH2)CH3)(N(CH3)2)* → Al(CH3CH(CH2)CH3)* + N(CH3)2*", "abbreviations": {"CH3CH(CH2)CH3": "isobutyl, C4H9"}, "face": "Al₃Ta(110)", "about": "Part of a network of reactions for the thermal atomic layer deposition of Al3Ta on itself. The slab was cut from the crystal at rev-vdW-DF2's lattice (a = 3.846, c = 8.550 Å), and is 8.1 Å thick, with its lowest 57% of atoms held and Al outermost. In rev-vdW-DF2 it had the lowest surface energy of 23 endings of 9 low-index faces that aren't polar, each in its smallest cell, at chemical potentials midway between those of the film's equilibria with its two neighbouring solids. In rev-vdW-DF2's tests of this slab with Cl, CO and an adatom, a finer k-mesh than the energies' moved an energy of adsorption by up to 0.01 eV (0.7%), a wider cell (where the site was the same) by 0.01 eV (0.6%), and more held layers by 0.04 eV (2.3%), where the percentages are of those energies' mean size.", "method": "Plane-wave PAW DFT in our DFT code. rev-vdW-DF2 made the structures and vibrations, from starts that learned potentials proposed, and r²SCAN+rVV10, optB88-vdW and RPBE are single points on those structures. optB88-vdW is close kin to rev-vdW-DF2, so their agreement shows little, and RPBE has no dispersion, so it binds large fragments too weakly. A star marks what is adsorbed. Each fragment is alone in its cell on a clean face, where a film that grows is crowded and rough. Energies are electronic, with no zero-point energy unless they say so. The slab is Al66Ta18, with its lowest 48 atoms held, in a cell of 1.40 nm² by 27.5 Å, with a dipole correction. Its k-mesh is 2×2 shifted for structures and 3×3 for energies, which are extrapolated from a Gaussian smearing of 0.2 eV. Each energy had a search for lower electronic states. rev-vdW-DF2's also tested for a magnet, and the other methods have spin only where it found one. Wavenumbers are with the slab held still, so by the reduced mass the stretch of a bond to one of its atoms is too low, by up to about half where that atom is much the lighter. Reactants and products are each at their lowest found, and apart, from runs that aren't among those timed here. Atoms count as bonded within 1.22 times the sum of their covalent radii plus 0.1 Å, and hollows of different stacking aren't told apart.", "search": "The learned potential PET-MAD began 18 scans and 40 guesses with the bonds half made, and refined the lowest, which it also tried at 24 other places. Another learned potential climbed from 32 copies of the lowest tops. DFT tried 4 of the lowest paths, and a lower one may exist. Moves between sites and conformers are taken to be faster than the step. One calculator jumped between all these structures, which is the likely cause of any warning on its trajectory's energy.", "known_errors": ["Against 15 barriers of small molecules on Ru, Rh, Ir and NiAl, derived from measurements (three are those of functionals that match molecular beams, one of them RPBE), the mean absolute error was 0.41 eV (46% of the mean size) in rev-vdW-DF2, 0.50 (55%) in r²SCAN+rVV10, 0.35 (39%) in optB88-vdW and 0.16 (18%) in RPBE. On average rev-vdW-DF2 put the 7 from the gas 0.56 eV (77%) too low, the 5 splittings on the surface 0.29 eV (31%) too low and the 3 recombinations 0.28 eV (22%) too high. In rev-vdW-DF2, 29 differences between them of over 0.2 eV (0.87 on average) were 58% off, and 86% had the right sign. So rev-vdW-DF2 missed our pass mark (0.2 eV and 25%, with differences under 50% off and 85% right in sign). RPBE met it. Trends between faces are barely tested. No measured case had a halogen, a precursor or a large ligand, or was on Mo or a silicide.", "In all 26 whole reactions that were checked against tabulated enthalpies (of metal halides, carbonyls and RuO₄), all four methods put the way from the gaseous precursor to the film too far uphill, by a mean 1.6 to 1.9 eV a molecule (47% to 57% of the mean size). Their spread doesn't show this error, and how it's shared among the steps is unknown.", "A random 162 steps were searched again on PET-MAD alone, about three times as hard and from another seed. In rev-vdW-DF2 its top was over 0.1 eV lower (about 14% of a typical barrier) in 24, and that much higher in 11. Only 10 of the lower ones were converged saddles that lead to the products, and those were at most 0.5 eV lower.", "As a test of the program alone, VASP made r²SCAN+rVV10 single points on the same structures for 1099 steps of smaller fragments without spin. Its barriers differed from our DFT code's by a mean 0.004 eV (0.6% of their mean size), and by at most 0.03."], "outcome": "The top is a saddle that was converged on DFT's forces, with a negative curvature along its mode. DFT relaxations from its two sides gave the structures before and after it. Those could stop at 0.05 eV/Å, so either may be a shelf and no true minimum.", "top_above_the_reactants_eV": {"rev-vdW-DF2": 0.98, "r²SCAN+rVV10": 1.07, "optB88-vdW": 1.0, "RPBE": 0.9, "range": "0.17 eV, 17% of their mean size (0.09 eV without RPBE)"}, "reaction_energy_eV": {"rev-vdW-DF2": 0.52, "r²SCAN+rVV10": 0.58, "optB88-vdW": 0.54, "RPBE": 0.4, "range": "0.18 eV, 35% of their mean size (0.06 eV without RPBE)", "signs": "agree"}, "rates": {"about": "By transition-state theory, at kT/h over the highest in free energy of the top and the two sides, with no tunnelling, diffusion or count of equivalent paths. Where two fragments meet, a constant is per site, and is to be multiplied by both coverages. The adsorbate's atoms vibrate harmonically on a rigid slab, with imaginary modes and those under 50 cm⁻¹ raised to that, which understates the entropy of what is loosely bound.", "°C": [200, 300, 400], "forward": {"rev-vdW-DF2_zero_point_change_to_the_top_eV": -0.03, "rev-vdW-DF2_prefactor_over_the_top_at_300_°C_per_s": "1.5e+13", "log10_rate_constant_per_s": {"rev-vdW-DF2": [3.0, 4.8, 6.1], "r²SCAN+rVV10": [2.1, 4.1, 5.5], "optB88-vdW": [2.8, 4.7, 6.0], "RPBE": [3.8, 5.5, 6.7], "range": [1.7, 1.4, 1.2], "range_without_RPBE": [0.9, 0.7, 0.6]}}, "backward": {"rev-vdW-DF2_zero_point_change_to_the_top_eV": -0.02, "rev-vdW-DF2_prefactor_over_the_top_at_300_°C_per_s": "9.4e+12", "log10_rate_constant_per_s": {"rev-vdW-DF2": [8.3, 9.1, 9.7], "r²SCAN+rVV10": [8.1, 9.0, 9.6], "optB88-vdW": [8.4, 9.2, 9.8], "RPBE": [7.8, 8.7, 9.4], "range": [0.6, 0.5, 0.4], "range_without_RPBE": [0.3, 0.2, 0.2]}}}, "in_rev-vdW-DF2": {"apart": {"Al(CH3CH(CH2)CH3)(N(CH3)2)*": "Al to 3 Al and 1 Ta; N to 1 Al", "Al(CH3CH(CH2)CH3)*": "Al to 3 Al and 1 Ta", "N(CH3)2*": "N to 2 Al"}, "along_the_path": {"before": {"eV_against_the_top_on_the_structures_mesh": -0.96, "parting_Al1–N19_Å": 1.99, "bonded": "Al to 3 Al and 1 Ta; N to 1 Al"}, "top": {"eV_against_the_top_on_the_structures_mesh": 0.0, "parting_Al1–N19_Å": 2.95, "bonded": "Al to 4 Al and 1 Ta; N to 1 Al"}, "after": {"eV_against_the_top_on_the_structures_mesh": -0.47, "parting_Al1–N19_Å": 3.83, "bonded": "Al to 3 Al and 1 Ta; N to 2 Al"}}, "at_the_top": {"bonds_to_the_slab_Å": {"Al1–Ta(s)": [2.62], "Al1–Al(s)": [2.74, 2.84, 2.97, 3.15], "N19–Al(s)": [1.91]}, "own_bonds_Å": {"Al1–C2": 1.98, "C2–C5": 1.54, "C5–C7": 1.53, "C5–C11": 1.53, "C15–N19": 1.46, "N19–C20": 1.46}, "bader_charge_e": -0.6, "bader_charges_e": {"Al1": 0.94, "C2": -0.68, "C5": 0.08, "C7": 0.01, "C11": 0.03, "C15": 0.32, "N19": -1.4, "C20": 0.32}, "work_function_eV": {"clean": 4.01, "with_it": 3.71}, "d_band_centre_of_the_bonded_atoms_when_clean_eV": 0.47, "largest_move_of_a_slab_atom_Å": 0.18, "wavenumbers_cm-1": "171i 30 48 63 68 82 100 127 138 150 175 199 222 236 237 259 267 273 355 376 417 473 628 640 804 898 917 928 939 995 1036 1044 1069 1108 1130 1140 1151 1183 1217 1297 1305 1346 1364 1383 1386 1405 1411 1419 1424 1435 1440 1446 1448 1461 2844 2858 2865 2893 2900 2902 2907 2926 2938 2951 2960 2974 2983 2989 3001", "structure_Å": "Al1 0.00 0.00 1.37; C2 0.33 0.38 3.28; H3 -0.50 1.02 3.62; H4 0.25 -0.55 3.87; C5 1.67 1.08 3.60; H6 1.75 1.99 2.97; C7 2.86 0.18 3.28; H8 3.82 0.68 3.51; H9 2.82 -0.75 3.88; H10 2.89 -0.11 2.22; C11 1.71 1.54 5.06; H12 2.65 2.08 5.28; H13 0.87 2.22 5.29; H14 1.65 0.68 5.74; C15 -2.27 -2.85 2.83; H16 -1.96 -3.76 2.29; H17 -1.56 -2.67 3.66; H18 -3.26 -3.05 3.29; N19 -2.34 -1.71 1.92; C20 -2.91 -0.55 2.59; H21 -2.88 0.34 1.94; H22 -3.97 -0.71 2.86; H23 -2.37 -0.31 3.53; Ta(s) -0.22 0.17 -1.24; Al(s) -1.60 2.34 -0.01; Al(s) 1.20 -2.08 0.04; Al(s) 1.17 2.35 -0.02; Al(s) -1.64 -1.99 0.17"}}, "run_times": ["a search for a fragment's poses with the learned potential PET-MAD (107 atoms): 970 s on 16 vCPUs (AMD EPYC).", "a search for a step's saddles with the learned potential PET-MAD (107 atoms): 936 s on 16 vCPUs (Intel Xeon).", "rev-vdW-DF2 search for a saddle and its ends in our DFT code, with the learned potential PET-MAD choosing the steps, 2 runs (107 atoms): 408 to 726 s each on 16 vCPUs (AMD EPYC).", "rev-vdW-DF2 relaxation of a slab in our DFT code (84 atoms): 35 s on 16 vCPUs (AMD EPYC).", "rev-vdW-DF2 single point on a slab in our DFT code, with a search for lower electronic states, 3 runs (84 to 107 atoms): 17 to 276 s each on 16 vCPUs (AMD EPYC).", "r²SCAN+rVV10 single point on a slab in our DFT code, with a search for lower electronic states, 2 runs (84 to 107 atoms): 101 to 147 s each on 16 vCPUs (AMD EPYC).", "optB88-vdW single point on a slab in our DFT code, with a search for lower electronic states, 2 runs (84 to 107 atoms): 38 to 157 s each on 16 vCPUs (AMD EPYC).", "RPBE single point on a slab in our DFT code, with a search for lower electronic states, 2 runs (84 to 107 atoms): 43 to 119 s each on 16 vCPUs (AMD EPYC, Intel Xeon).", "searches for saddles and their ends with a learned potential, and not DFT (107 atoms): 25 s on one shared H100.", "rev-vdW-DF2 force constants of an adsorbate by finite differences in our DFT code, 4 runs (107 atoms): 612 to 1,701 s each on 16 vCPUs (AMD EPYC, Intel Xeon)."]}